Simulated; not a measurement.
{"formula": "La2IrGa8", "space_group": "P4/mmm", "property": "electric field gradients and quadrupole couplings", "method": {"name": "r²SCAN", "program": "dft", "known_error": "These runs use's own PAW data, which differ from the ground state's."}, "notes": ["The gradients are for atoms at rest. Vzz is the tensor's principal value of largest size. A coupling is the size of eQVzz/h, for the isotope's tabulated quadrupole moment Q (Stone, IAEA, INDC(NDS)-0833, 2021). A site's number counts its element's sites in the structure's order.", "Spin–orbit coupling is left out, which can move the gradients at and beside Ir. In our tests it moved some heavy elements' by next to nothing, and Bi's in Bi₂Se₃ by over half."], "caution": "Some of these results are doubtful; see the notes after them.", "values": {"sites": {"La": {"Vzz_1e21_V_per_m2": -0.25, "asymmetry": 0.0, "isotope": "139La", "quadrupole_coupling_size_MHz": 1.24, "highest_NQR_line_MHz": 0.265}, "Ir": {"Vzz_1e21_V_per_m2": -2.94, "asymmetry": 0.0, "Vzz_axis": "along c", "isotope": "191Ir", "quadrupole_coupling_size_MHz": 58.1, "highest_NQR_line_MHz": 29.0}, "Ga1": {"Vzz_1e21_V_per_m2": 7.07, "asymmetry": 0.27, "isotope": "69Ga", "quadrupole_coupling_size_MHz": 29.2, "highest_NQR_line_MHz": 14.8}, "Ga2": {"Vzz_1e21_V_per_m2": 5.3, "asymmetry": 0.0, "isotope": "69Ga", "quadrupole_coupling_size_MHz": 21.9, "highest_NQR_line_MHz": 11.0}, "Ga3": {"Vzz_1e21_V_per_m2": 14.6, "asymmetry": 0.39, "isotope": "69Ga", "quadrupole_coupling_size_MHz": 60.3, "highest_NQR_line_MHz": 30.9}}}, "structure": {"cell": {"a": 4.414, "c": 11.527}, "sites": [["La", "2g", 0, 0, 0.3033], ["Ir", "1a", 0, 0, 0], ["Ga", "2e", 0, 0.5, 0.5], ["Ga", "2h", 0.5, 0.5, 0.2931], ["Ga", "4i", 0, 0.5, 0.1146]], "relaxed_in": "r²SCAN", "starting_structure": "a calculated one from the Alexandria database"}, "ground_state": {"method": "r²SCAN", "program": "dft", "energy_above_hull_meV_per_atom": 120, "magnetic_order": "none"}, "notes_on_the_results": {"notes": ["At Ir, a coarser mesh of k-points changes the gradient by 5%.", "By Löwdin's projections in the DFT code, Ir's d orbitals hold 8.08 electrons, and dxy + dx²−y² − (dxz + dyz)/2 − dz² is −0.06, with z along the axis of Vzz. These counts move charge from anions to cations, so they compare only between sites with like neighbours, and to about 0.03 electron. A positive imbalance makes Vzz more positive, but uneven p orbitals, which aren't counted, often outweigh it.", "The gradient at Ir is less sure than the known error says.", "At La, Ga1, Ga2 and Ga3, a coarser mesh of k-points may change the gradient by up to a quarter, or by 0.04 × 10²¹ V/m² where it is small."]}, "run_times": {"this_property": ["r²SCAN single point with electric field gradients (11 atoms, 800 k-points): 77 s on 4 vCPUs (Intel Xeon).", "r²SCAN single point with electric field gradients on a coarser k-mesh as a check (11 atoms, 384 k-points): 23 s on 4 vCPUs (Intel Xeon).", "r²SCAN single point (11 atoms, 384 k-points): 31 s on 4 vCPUs (AMD EPYC).", "Together these used 8.7 vCPU-minutes."]}}